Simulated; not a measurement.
{"molecule": "IrCl3", "what": "The cross section and rate for the ionisation of iridium trichloride by electrons, with its polarisability, in the gas", "formula": "Cl3Ir", "about": "Each species is calculated as one molecule in vacuum, in its lowest form found. Molecules are chosen to fill series, and some have never been made.", "series": ["The ions of MCl3, in the gas", "The ions of IrCl2X, in the gas", "The ions of IrX3, in the gas", "The ions of IrH₃₋ₙClₙ, in the gas", "The ions of IrMe₃₋ₙClₙ, in the gas", "The ions of IrF₃₋ₙClₙ, in the gas", "The ions of IrClₙ, in the gas", "The ions of IrCl₃₋ₙBrₙ, in the gas", "The ions of IrCl₃₋ₙ(NH2)ₙ, in the gas", "The ions of IrCl₃₋ₙ(OH)ₙ, in the gas"], "method": {"structure": "The lowest form found of the neutral, a triplet, from starts that the learned potential OrbMol-v2 proposed. It was relaxed in ωB97X-D3(BJ), in PySCF.", "cross_section": "The binary-encounter-Bethe (BEB) model of Kim and Rudd (Phys. Rev. A 50, 3954), a formula with no fitted constant, on the binding and kinetic energies of Hartree–Fock orbitals from PySCF 2.15.1. Those are in def2-TZVP. The level with the largest share (82%) of the orbital that ωB97X-D3(BJ)'s ion lacks is moved to ωB97M-V's vertical ionisation energy, as is any that lies above that, and the others keep Hartree–Fock's energies, which are often too deep. The rates depend strongly on those levels, so they're rougher than the peak. It's the total over all the ions that a collision gives, but leaves out excitation followed by autoionisation. Orbitals of like energies are listed together. Atoms beyond Ne have that basis uncontracted, and SBKJC core potentials, after Huo and Kim (Chem. Phys. Lett. 319, 576). Ionisation from those cores is left out.", "on_G₀W₀'s_levels": "The same sum, on ωB97X-D3(BJ)'s orbitals in that basis, with their binding energies from PySCF's G₀W₀ (density-fitted, by analytic continuation), and with no level moved. Each estimates a band of the photoelectron spectrum, without spin–orbit coupling, though beyond about 20 eV a real band often breaks up into satellites. Levels that DFT puts deeper than 40 eV only keep DFT's energies, and are marked so. A level's make-up is Löwdin's, in the free atoms' orbitals. Each spin has levels of its own, which only roughly stand for the ion's multiplets.", "dipole_and_polarisability": "ωB97M-V without its VV10 term, in PySCF, with all electrons in x2c-TZVPPall and diffuse functions. The polarisability is the electronic part alone, from the dipole in small static fields."}, "checks_against_measurements": ["On 1 measured peak cross section of a transition metal's compound, BEB on Hartree–Fock's levels is off by 0.30 Å² (2.0%), but that is too few to judge. BEB on G₀W₀'s levels is off by 9.7%.", "The rates, and the cross sections away from the peak, aren't checked.", "On 23 measured first photoelectron bands of transition metals' compounds (mostly closed shells), G₀W₀ is off by a mean of 0.25 eV (2.6%) and at most 0.7 eV, which passes the limit of 5% that was set beforehand. Their deeper levels aren't checked.", "On 16 measured polarisabilities (of hydrides, halides, three metallocenes and OsO4), ωB97M-V is off by a mean of 0.31 Å³ (3.6%), which passes the limit of 6% that was set beforehand, as do its trends. It had no case like this one, so this counts as unchecked."], "vertical_ionisation_energy_eV": {"ωB97M-V": 9.9, "PBE0-D3(BJ)": 9.67, "r²SCAN-D4": 9.42, "B2GP-PLYP-D3(BJ)": 9.62, "CCSD(T)": 9.77}, "Hartree–Fock_orbitals_[binding_eV,kinetic_eV,electrons]": [[11.5, 42.2, 1, "moved to the ionisation energy"], [11.8, 40.0, 1], [11.9, 45.9, 1], [12.2, 37.4, 2], [12.4, 24.6, 1], [12.8, 25.4, 1], [13.2, 43.4, 1], [13.3, 22.6, 2], [13.9, 23.0, 3], [14.2, 25.0, 2], [15.1, 27.4, 1], [15.3, 41.8, 1], [15.6, 30.1, 1], [16.1, 48.9, 1], [16.3, 40.8, 1], [17.1, 33.1, 1], [17.5, 50.1, 1], [17.6, 33.2, 1], [18.7, 49.0, 1], [29.9, 16.3, 4], [30.6, 15.3, 2], [68.1, 60.7, 3], [72.1, 60.2, 3], [116.2, 46.2, 1], [119.2, 45.6, 1]], "BEB_cross_section_Å²": {"10 eV": 0.00516, "12 eV": 0.133, "15 eV": 1.31, "20 eV": 4.48, "30 eV": 8.9, "50 eV": 12.6, "70 eV": 13.4, "100 eV": 13.1, "200 eV": 10.4, "500 eV": 6.15, "1000 eV": 3.73}, "its_peak": {"eV": 76, "Å²": 13.4}, "BEB_rate_coefficient_for_Maxwellian_electrons_m³_per_s": {"kT = 2 eV": {"value": 1.9e-16, "with_the_methods'_highest_and_lowest_ionisation_energies": [1.9e-16, 2.1e-16]}, "kT = 3 eV": {"value": 2e-15, "with_the_methods'_highest_and_lowest_ionisation_energies": [2e-15, 2e-15]}, "kT = 5 eV": {"value": 1.5e-14, "with_the_methods'_highest_and_lowest_ionisation_energies": [1.5e-14, 1.5e-14]}, "kT = 10 eV": {"value": 8.7e-14, "with_the_methods'_highest_and_lowest_ionisation_energies": [8.7e-14, 8.8e-14]}}, "on_G₀W₀'s_levels": {"G₀W₀_levels_[binding_eV,kinetic_eV,electrons,make-up]": [[9.6, 48.0, 1, "54% Ir 5d, 46% Cl 3p"], [9.9, 48.4, 1, "75% Ir 5d"], [10.2, 45.9, 2, "57% Cl 3p, 42% Ir 5d"], [10.4, 46.1, 1, "59% Cl 3p, 41% Ir 5d"], [10.6, 49.3, 1, "74% Ir 5d"], [11.5, 25.0, 1, "99% Cl 3p"], [12.2, 24.4, 2, "98% Cl 3p"], [12.5, 22.8, 1, "97% Cl 3p"], [12.9, 23.0, 2, "98% Cl 3p"], [13.0, 34.3, 1, "57% Cl 3p, 43% Ir 5d"], [13.1, 26.0, 2, "86% Cl 3p"], [13.3, 38.0, 1, "52% Ir 5d, 47% Cl 3p"], [13.4, 25.4, 1, "97% Cl 3p"], [14.1, 29.9, 1, "63% Cl 3p, 35% Ir 5d"], [14.2, 39.5, 1, "58% Ir 5d, 41% Cl 3p"], [14.6, 32.1, 2, "65% Cl 3p, 25% Ir 5d"], [15.3, 40.6, 1, "62% Ir 5d, 37% Cl 3p"], [15.4, 31.8, 1, "62% Cl 3p, 27% Ir 5d"], [15.9, 32.5, 1, "60% Cl 3p, 28% Ir 5d"], [25.4, 16.4, 4, "95% Cl 3s"], [25.9, 15.5, 2, "82% Cl 3s"], [61.1, 60.9, 2, "100% Ir 5p", "DFT's"], [62.2, 60.8, 3, "99% Ir 5p", "DFT's"], [63.7, 60.5, 1, "99% Ir 5p", "DFT's"], [105.3, 46.9, 2, "99% Ir 5s", "DFT's"]], "BEB_cross_section_Å²": {"10 eV": 0.0234, "12 eV": 0.59, "15 eV": 2.59, "20 eV": 6.59, "30 eV": 11.7, "50 eV": 15.6, "70 eV": 16.2, "100 eV": 15.6, "200 eV": 12.3, "500 eV": 7.12, "1000 eV": 4.3}, "its_peak": {"eV": 70, "Å²": 16.2}, "BEB_rate_coefficient_for_Maxwellian_electrons_m³_per_s": {"kT = 2 eV": 4e-16, "kT = 3 eV": 3.4e-15, "kT = 5 eV": 2.3e-14, "kT = 10 eV": 1.2e-13}, "agreement": "Its first level, at 9.63 eV, is 2% below ωB97M-V's vertical ionisation energy without its spin–orbit shift. Its peak is 21% above that on Hartree–Fock's levels, and its rate at kT = 3 eV is 76% above theirs."}, "in_ωB97M-V": {"dipole_moment_D": 1.0, "mean_polarisability_Å³": 12.9}, "atoms_in_ωB97X-D3(BJ)_Å": "Ir 0.000 0.000 0.000; Cl -0.478 1.169 -1.775; Cl -1.830 0.133 1.181; Cl 2.045 -0.659 -0.384", "run_times": ["ωB97X-D3(BJ) relaxations of a neutral species, with its vibrations, and its single points in four functionals and with spin–orbit coupling, and its ions at that structure, its Hartree–Fock orbitals and its dipole in small fields, in PySCF (4 atoms): 1,928 s on 4 vCPUs (AMD EPYC).", "ωB97X-D3(BJ) single points of a neutral and its cation, with the neutral's Hartree–Fock orbitals and G0W0 levels, in PySCF (4 atoms): 55 s on 4 vCPUs (AMD EPYC)."]}